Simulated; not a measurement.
{"formula": "SiPF", "space_group": "P3m1", "property": "band gap under pressure", "method": {"name": "r²SCAN+rVV10, from cells of slightly less and more volume with the shape and atoms relaxed, at 0 K", "program": "dft", "known_error": "In our tests of r²SCAN on nine mostly stiff crystals without moments, the gap's dE/d ln V was on average 1.0 eV from the measured one and its dE/dP 7 meV per GPa, though a soft crystal's error per GPa can be many times that."}, "notes": ["Its molecules, chains or layers are only weakly bound to one another, so the modulus, and any slope per GPa, is rough.", "The remaining notes are on the crystal's structure and ground state.", "The gap in r²SCAN+rVV10 is typically 20 to 30% too narrow, by our tests."], "caution": "Some of these results are doubtful; see the notes after them.", "structure": {"cell": {"a": 3.514, "c": 5.354}, "sites": [["Si", "1a", 0, 0, 0], ["P", "1b", "1/3", "2/3", 0.1764], ["F", "1a", 0, 0, 0.7015]], "relaxed_in": "r²SCAN+rVV10", "starting_structure": "a calculated one from the Alexandria database"}, "values": {"gap_slope_with_pressure_meV_per_GPa": -23.1, "gap_slope_with_log_volume_eV": 0.48, "least_direct_gap_slope_with_log_volume_eV": -0.17, "hydrostatic_bulk_modulus_GPa": 20.8}, "ground_state": {"method": "r²SCAN+rVV10", "program": "dft", "energy_above_hull_meV_per_atom": 81, "band_gap_eV": 2.76, "magnetic_order": "none"}, "notes_on_the_results": {"notes": ["With 2% less and more volume (steps of 0.02 in ln V), and the shape and atoms relaxed, the pressure changes by +0.47 and −0.36 GPa, which is a bulk modulus of 20.8 GPa. Each 1% of volume changes a by 0.09% and c by 0.82%.", "The r²SCAN+rVV10 gap changes by −11 meV when squeezed and by +8 meV when stretched, so dE/d ln V is 0.48 eV and dE/dP is −23.1 meV per GPa.", "The least direct gap changes by +2 meV when squeezed and by −5 meV when stretched, so its dE/d ln V is −0.17 eV and its dE/dP is 8.3 meV per GPa. The two sides differ, so that slope is rough.", "A slope of under 1 eV in the volume is within the method's error, so even its sign is unsure."]}, "run_times": {"this_property": ["r²SCAN+rVV10 relaxation in a fixed cell, 5 runs (3 atoms, 756 k-points): from 6 s (1 step) to 11 s (4 steps) on 4 vCPUs (AMD EPYC), summing to 44 s.", "r²SCAN+rVV10 single point with band energies, 3 runs (3 atoms, 240 k-points, bands at 62 k-points): 4 to 6 s each on 4 vCPUs (AMD EPYC), summing to 15 s.", "Together these used 3.9 vCPU-minutes."]}}